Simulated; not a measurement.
{"series": "Atoms on a site of Zr, beside an adatom of H, in monolayer ZrSe₂", "what_changes": "what is put in", "about": "These values are gathered from the members' own records, and the series may have further members that aren't given here. A pair of members is compared in the methods that have both. The methods disagree on it if two put it in opposite orders, each by more than any stated margin, and it's otherwise too close to tell if one is within that margin. Signs are counted likewise. A percentage is null where the mean size is within the margin. Agreement between methods doesn't show that they're right.", "quantities": [{"quantity": "the neutral defect's formation energy, with every element from its own phase, in eV", "methods_and_checks": ["Plane-wave DFT, of single defects or pairs in free-standing monolayers, in cells of 72 to 252 sites at Γ, with no spin–orbit coupling. Each charge's lowest shape and spin was searched for, and charged cells are corrected to a lone defect. HSE06, r²SCAN+rVV10 and rev-vdW-DF2 are relaxed on their own lattices. The screened hybrid, whose exact exchange follows the sheet's screening, is a single point on HSE06's structure. X_Y is X on a site of Y, v a vacancy, ad an adatom and i an interstitial. The levels missed their lab check, by about 15% of the gap against 12 that were measured on substrates, and ordered those no better than chance. HSE06's type of doping was right in 24 of 26 cases. No formation energy was checked against a measurement."], "members": [{"member": "v_Zr–H_ad", "note": "The defect overlaps its images, so this value depends on the cell's size. In r²SCAN+rVV10 it moves by +0.32 eV from Γ to the zone's boundary. In r²SCAN+rVV10 and rev-vdW-DF2 a carrier spreads over the cell, unlike in HSE06. At the charge 0, r²SCAN+rVV10 has another shape or spin than HSE06, and rev-vdW-DF2 starts from that.", "HSE06": 6.68, "r²SCAN+rVV10": 6.62, "rev-vdW-DF2": 5.75}, {"member": "Nb_Zr–H_ad", "HSE06": 2.75, "r²SCAN+rVV10": 2.81, "rev-vdW-DF2": 2.58}, {"member": "Ta_Zr–H_ad", "HSE06": 2.79, "r²SCAN+rVV10": 2.89, "rev-vdW-DF2": 2.63}, {"member": "Re_Zr–H_ad", "note": "Its reservoir is a metal that HSE06 suits poorly.", "HSE06": 4.94, "r²SCAN+rVV10": 5.18, "rev-vdW-DF2": 4.89}], "agreement": {"margin": 0.1, "all methods": {"on_each_member's_sign": {"agree": 4, "disagree": 0}, "on_each_pair's_order": {"agree": 5, "disagree": 0, "too_close_to_tell": 1}}, "r²SCAN+rVV10 against HSE06": {"on_each_member's_sign": {"agree": 4, "disagree": 0}, "on_each_pair's_order": {"agree": 5, "disagree": 0, "too_close_to_tell": 1}, "mean_difference": 0.085, "mean_absolute_difference_as_percent_of_the_mean_size": 2.7, "mean_absolute_difference_in_changes_between_members_as_percent_of_their_mean_size": 6.7}, "rev-vdW-DF2 against HSE06": {"on_each_member's_sign": {"agree": 4, "disagree": 0}, "on_each_pair's_order": {"agree": 5, "disagree": 0, "too_close_to_tell": 1}, "mean_difference": -0.328, "mean_absolute_difference_as_percent_of_the_mean_size": 7.6, "mean_absolute_difference_in_changes_between_members_as_percent_of_their_mean_size": 19.0}}}, {"quantity": "the (+1/0) level, in eV above the middle of each method's own gap", "methods_and_checks": ["Plane-wave DFT, of single defects or pairs in free-standing monolayers, in cells of 72 to 252 sites at Γ, with no spin–orbit coupling. Each charge's lowest shape and spin was searched for, and charged cells are corrected to a lone defect. HSE06, r²SCAN+rVV10 and rev-vdW-DF2 are relaxed on their own lattices. The screened hybrid, whose exact exchange follows the sheet's screening, is a single point on HSE06's structure. X_Y is X on a site of Y, v a vacancy, ad an adatom and i an interstitial. The levels missed their lab check, by about 15% of the gap against 12 that were measured on substrates, and ordered those no better than chance. HSE06's type of doping was right in 24 of 26 cases. No formation energy was checked against a measurement."], "members": [{"member": "v_Zr–H_ad", "note": "HSE06's gap is 1.21 eV. In r²SCAN+rVV10, rev-vdW-DF2 and r²SCAN+rVV10 with spin–orbit coupling a carrier spreads over the cell, unlike in HSE06. At the charge +1, r²SCAN+rVV10 has another shape or spin than HSE06, and rev-vdW-DF2 starts from that. At the charge 0, r²SCAN+rVV10 has another shape or spin than HSE06, and rev-vdW-DF2 starts from that. In HSE06 the charge 0 is never the lowest (negative U).", "HSE06": 0.27, "screened hybrid": 0.13, "r²SCAN+rVV10": 0.06, "rev-vdW-DF2": -0.04}, {"member": "Nb_Zr–H_ad", "note": "HSE06's gap is 1.21 eV.", "HSE06": -0.06, "screened hybrid": -0.11, "r²SCAN+rVV10": -0.12, "rev-vdW-DF2": -0.17}, {"member": "Ta_Zr–H_ad", "note": "HSE06's gap is 1.21 eV. In rev-vdW-DF2 a carrier spreads over the cell, unlike in HSE06. In HSE06 the charge +1 is never the lowest (negative U).", "HSE06": -0.12, "screened hybrid": -0.17, "r²SCAN+rVV10": -0.14, "rev-vdW-DF2": -0.07}, {"member": "Re_Zr–H_ad", "note": "HSE06's gap is 1.21 eV.", "HSE06": -0.11, "screened hybrid": -0.16, "r²SCAN+rVV10": -0.19, "rev-vdW-DF2": -0.3}], "agreement": {"margin": 0.1, "all methods": {"on_each_member's_sign": {"agree": 1, "disagree": 0, "too_close_to_tell": 3}, "on_each_pair's_order": {"agree": 2, "disagree": 0, "too_close_to_tell": 4}}, "screened hybrid against HSE06": {"on_each_member's_sign": {"agree": 3, "disagree": 0, "too_close_to_tell": 1}, "on_each_pair's_order": {"agree": 3, "disagree": 0, "too_close_to_tell": 3}, "mean_difference": -0.0725, "mean_absolute_difference_as_percent_of_the_mean_size": 51.8, "mean_absolute_difference_in_changes_between_members_as_percent_of_their_mean_size": 22.1}, "r²SCAN+rVV10 against HSE06": {"on_each_member's_sign": {"agree": 2, "disagree": 0, "too_close_to_tell": 2}, "on_each_pair's_order": {"agree": 3, "disagree": 0, "too_close_to_tell": 3}, "mean_difference": -0.0925, "mean_absolute_difference_as_percent_of_the_mean_size": 66.1, "mean_absolute_difference_in_changes_between_members_as_percent_of_their_mean_size": 48.4}, "rev-vdW-DF2 against HSE06": {"on_each_member's_sign": {"agree": 1, "disagree": 0, "too_close_to_tell": 3}, "on_each_pair's_order": {"agree": 2, "disagree": 0, "too_close_to_tell": 4}, "mean_difference": -0.14, "mean_absolute_difference_as_percent_of_the_mean_size": 117.9, "mean_absolute_difference_in_changes_between_members_as_percent_of_their_mean_size": 95.1}}}, {"quantity": "the (0/-1) level, in eV above the middle of each method's own gap", "methods_and_checks": ["Plane-wave DFT, of single defects or pairs in free-standing monolayers, in cells of 72 to 252 sites at Γ, with no spin–orbit coupling. Each charge's lowest shape and spin was searched for, and charged cells are corrected to a lone defect. HSE06, r²SCAN+rVV10 and rev-vdW-DF2 are relaxed on their own lattices. The screened hybrid, whose exact exchange follows the sheet's screening, is a single point on HSE06's structure. X_Y is X on a site of Y, v a vacancy, ad an adatom and i an interstitial. The levels missed their lab check, by about 15% of the gap against 12 that were measured on substrates, and ordered those no better than chance. HSE06's type of doping was right in 24 of 26 cases. No formation energy was checked against a measurement."], "members": [{"member": "v_Zr–H_ad", "note": "HSE06's gap is 1.21 eV. The defect overlaps its images, so this value depends on the cell's size. In r²SCAN+rVV10 it moves by -0.18 eV from Γ to the zone's boundary. In r²SCAN+rVV10, rev-vdW-DF2 and r²SCAN+rVV10 with spin–orbit coupling a carrier spreads over the cell, unlike in HSE06. At the charge 0, r²SCAN+rVV10 has another shape or spin than HSE06, and rev-vdW-DF2 starts from that. In HSE06 the charge 0 is never the lowest (negative U).", "HSE06": -0.36, "screened hybrid": -0.39, "r²SCAN+rVV10": -0.29, "rev-vdW-DF2": -0.12}, {"member": "Nb_Zr–H_ad", "note": "HSE06's gap is 1.21 eV.", "HSE06": 0.41, "screened hybrid": 0.4, "r²SCAN+rVV10": 0.4, "rev-vdW-DF2": 0.28}, {"member": "Ta_Zr–H_ad", "note": "HSE06's gap is 1.21 eV. The defect overlaps its images, so this value depends on the cell's size. In r²SCAN+rVV10 it moves by +0.18 eV from Γ to the zone's boundary. At the charge -1, r²SCAN+rVV10 has another shape or spin than HSE06, and rev-vdW-DF2 starts from that. At the charge -1 the carrier is lower when spread over the cell in r²SCAN+rVV10, where a higher state that holds it is counted. At the charge -1 the same atoms were 0.3 eV lower as another defect, in r²SCAN+rVV10's rough search, which isn't counted.", "HSE06": 0.66, "screened hybrid": 0.64, "r²SCAN+rVV10": 0.84}, {"member": "Re_Zr–H_ad", "note": "HSE06's gap is 1.21 eV.", "HSE06": 0.38, "screened hybrid": 0.38, "r²SCAN+rVV10": 0.35, "rev-vdW-DF2": 0.09}], "agreement": {"margin": 0.1, "all methods": {"on_each_member's_sign": {"agree": 3, "disagree": 0, "too_close_to_tell": 1}, "on_each_pair's_order": {"agree": 5, "disagree": 0, "too_close_to_tell": 1}}, "screened hybrid against HSE06": {"on_each_member's_sign": {"agree": 4, "disagree": 0}, "on_each_pair's_order": {"agree": 5, "disagree": 0, "too_close_to_tell": 1}, "mean_difference": -0.015, "mean_absolute_difference_as_percent_of_the_mean_size": 3.3, "mean_absolute_difference_in_changes_between_members_as_percent_of_their_mean_size": 3.2}, "r²SCAN+rVV10 against HSE06": {"on_each_member's_sign": {"agree": 4, "disagree": 0}, "on_each_pair's_order": {"agree": 5, "disagree": 0, "too_close_to_tell": 1}, "mean_difference": 0.0525, "mean_absolute_difference_as_percent_of_the_mean_size": 16.0, "mean_absolute_difference_in_changes_between_members_as_percent_of_their_mean_size": 23.0}, "rev-vdW-DF2 against HSE06": {"on_each_member's_sign": {"agree": 2, "disagree": 0, "too_close_to_tell": 1}, "on_each_pair's_order": {"agree": 2, "disagree": 0, "too_close_to_tell": 1}, "mean_difference": -0.06, "mean_absolute_difference_as_percent_of_the_mean_size": 57.4, "mean_absolute_difference_in_changes_between_members_as_percent_of_their_mean_size": 68.8}}}]}